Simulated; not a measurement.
{"formula": "Sr6I7Br5", "space_group": "Amm2", "property": "relaxed structure and formation energy", "method": {"name": "r²SCAN+rVV10", "program": "our DFT code"}, "notes": ["A learned potential took the relaxation's first steps, and DFT finished it. No distortion of lower symmetry was looked for, except any that an order of spins or orbitals brings, so the crystal may be unstable against one.", "The values with spin–orbit coupling rest on a further run, with no atom moved. All the others leave it out. In our tests on six compounds, our DFT code and VASP differed by 0.01 eV per atom on average in the coupling's effect on the formation energy.", "The hull is built from a list of measured and predicted phases of these elements, in the same method. Most of those were relaxed by a learned potential and then loosely by DFT, which in a few left the potential's cell as it was.", "A label such as Sr1 counts that element's sites, in the structure's order.", "Our list of phases has no other structure of this formula, so none was compared.", "The gap of a halide in r²SCAN+rVV10 is typically 25 to 35% too narrow, by our tests.", "With spin–orbit coupling a gap in r²SCAN+rVV10 is usually too narrow, so it needn't be nearer the real one than the gap without."], "structure": {"cell": {"a": 14.365, "b": 10.93, "c": 10.015}, "sites": [["Sr", "2a", 0, 0, 0], ["Sr", "2b", 0.5, 0, 0.485], ["Sr", "4c", 0.174, 0, 0.4722], ["Sr", "4c", 0.3337, 0, 0.9787], ["I", "2a", 0, 0, 0.6822], ["I", "4e", 0.5, 0.2019, 0.9739], ["I", "8f", 0.1681, 0.2016, 0.9963], ["Br", "2a", 0, 0, 0.2969], ["Br", "4c", 0.3334, 0, 0.6746], ["Br", "4c", 0.3397, 0, 0.2837]], "relaxed_in": "r²SCAN+rVV10", "before_relaxation": {"source": "a calculated one from the Alexandria database", "space_group": "Amm2", "cell": {"a": 14.55, "b": 11.063, "c": 10.21}, "sites": [["Sr", "2a", 0, 0, 0], ["Sr", "2b", 0.5, 0, 0.4767], ["Sr", "4c", 0.1747, 0, 0.471], ["Sr", "4c", 0.3347, 0, 0.9742], ["I", "2a", 0, 0, 0.6802], ["I", "4e", 0.5, 0.2008, 0.9751], ["I", "8f", 0.1673, 0.2, 0.9858], ["Br", "2a", 0, 0, 0.296], ["Br", "4c", 0.3347, 0, 0.6693], ["Br", "4c", 0.3371, 0, 0.2802]]}}, "values": {"formation_energy_eV_per_atom": -2.092, "energy_above_hull_meV_per_atom": 77, "cohesive_energy_eV_per_atom": 3.72, "band_gap_eV": 4.37, "gap_is_direct": true, "least_direct_gap_eV": 4.37, "density_g_per_cm3": 3.83, "volume_Å3_per_atom": 43.68, "magnetic_order": "none", "formation_energy_with_spin_orbit_eV_per_atom": -2.079, "band_gap_with_spin_orbit_eV": 4.22, "least_direct_gap_with_spin_orbit_eV": 4.22, "dimensions_of_bonding": 3, "is_polar": true, "nearest_neighbours_Å": {"Sr–Br": 2.97, "Sr–I": 3.18}, "neighbours": {"Sr1": "1 Br at 2.97 Å and 5 I (1 at 3.18 and 4 at 3.27 Å) [SrBrI₅ octahedron, angles 85 to 95°]", "Sr2": "4 Br at 3.06 Å and 2 I at 3.26 Å [SrBr₄I₂ octahedron, angles 80 to 103°]", "Sr3": "3 Br (1 at 3.04, 1 at 3.05 and 1 at 3.06 Å) and 3 I at 3.27 Å [SrBr₃I₃ octahedron, angles 75 to 107°]", "Sr4": "2 Br at 3.04 and 3.06 Å and 4 I at 3.25 Å [SrBr₂I₄ octahedron, angles 85 to 94°]", "I1, I2 and I3": "3 Sr at 3.18 to 3.27 Å", "Br1 and Br3": "3 Sr at 2.97 to 3.06 Å", "Br2": "3 Sr (1 at 3.04 and 2 at 3.06 Å)"}, "lowest_mixture_of_other_formulas": [{"formula": "SrIBr", "space_group": "Pnma", "share_of_atoms": 0.833, "formation_energy_eV_per_atom": -2.214, "structure_is_from": "our own calculations"}, {"formula": "SrI2", "space_group": "Pnma", "share_of_atoms": 0.167, "formation_energy_eV_per_atom": -1.944, "structure_is_from": "the Materials Project"}], "energy_above_that_mixture_meV_per_atom": 77}, "notes_on_the_results": {"notes": ["Through its 2 to 5 I and 1 to 4 Br, each Sr shares edges with 2 Sr, and corners with 8 Sr (Sr–Br/I–Sr 125 to 134°).", "The formation energy is relative to fcc Sr (ferromagnetic in r²SCAN+rVV10, unlike the real metal; the moments lower that metal by about 8 meV per Sr atom), solid I₂ and solid Br₂.", "The relaxed crystal is itself among the listed phases, one from Alexandria.", "No moments survive from a start with parallel spins.", "The band gap is direct, at Γ."], "on_the_method": {"known_error": "On compounds with a large volume per atom in our tests, it missed measured formation enthalpies by 0.06 eV per atom and volumes by 1.7% on average. Its competing phases and elements may have used any of our builds. Put on one zero, their energies agreed within 0.13 meV per atom in nine of ten, but about one magnetic run in fifty ended in another state."}}, "run_times": {"relaxation_and_ground_state": ["The learned potential PET-MAD, first guess at the structure, which DFT may not use (18 atoms): 13 s on 4 vCPUs (AMD EPYC).", "Our DFT code, r²SCAN+rVV10 single point, 2 runs (18 atoms): 46 s (16 k-points, spin-polarised) and 80 s (8 k-points) on 4 vCPUs (Intel Xeon).", "Our DFT code, r²SCAN+rVV10 relaxation, 2 runs (18 atoms): 19 s (48 k-points, 2 steps) and 35 s (16 k-points, 7 steps) on 16 vCPUs (Intel Xeon).", "Our DFT code, r²SCAN+rVV10 single point with band energies (18 atoms, 16 k-points, bands at 20 k-points): 24 s on 16 vCPUs (Intel Xeon).", "Our DFT code, r²SCAN+rVV10 single point with band energies (18 atoms, 16 k-points, bands at 4 k-points): 2.3 min on 4 vCPUs (Intel Xeon).", "Our DFT code, r²SCAN+rVV10+SOC single point with band energies, 2 runs (18 atoms, 8 k-points): 33 s (bands at 9 k-points) and 51 s (with a search for the band edges over many further k-points) on 16 vCPUs (Intel Xeon).", "Together these used 62 vCPU-minutes."]}}